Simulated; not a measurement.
{"step": "cyclo[CH(O)CHCHCH2CHCH]* + O* → cyclo[CH(O)CHCHCHCHCH]* + OH*", "face": "Ir(100)", "about": "Part of a network of reactions for the thermal atomic layer deposition of Ir on itself. The slab was cut from the crystal at rev-vdW-DF2's lattice (a = 3.859 Å), and is 7.7 Å thick, with its lowest 60% of atoms held. In rev-vdW-DF2 its surface energy is 22% above that of the lowest face that was tried, (111). In rev-vdW-DF2's tests of this slab with Cl, CO and an adatom, a finer k-mesh than the energies' moved an energy of adsorption by up to 0.009 eV (0.5%), a wider cell (where the site was the same) by 0.02 eV (0.9%), and more held layers by 0.06 eV (3.3%), where the percentages are of those energies' mean size. This face is as it was cut. A real clean Ir(100) takes on a denser, nearly hexagonal top layer, which many adsorbates undo, and which wasn't calculated.", "method": "Plane-wave PAW DFT in our DFT code. rev-vdW-DF2 made the structures and vibrations, from starts that learned potentials proposed, and r²SCAN+rVV10, optB88-vdW and RPBE are single points on those structures. optB88-vdW is close kin to rev-vdW-DF2, so their agreement shows little, and RPBE has no dispersion, so it binds large fragments too weakly. A star marks what is adsorbed. Each fragment is alone in its cell on a clean face, where a film that grows is crowded and rough. Energies are electronic, with no zero-point energy unless they say so. The slab is Ir80, with its lowest 48 atoms held, in a cell of 1.19 nm² by 25 Å, with a dipole correction. Its k-mesh is 2×2 shifted for structures and 3×3 shifted for energies, which are extrapolated from a Gaussian smearing of 0.2 eV. Each energy had a search for lower electronic states. rev-vdW-DF2's also tested for a magnet, and the other methods have spin only where it found one. Wavenumbers are with the slab held still, so by the reduced mass the stretch of a bond to one of its atoms is too low, by up to about half where that atom is much the lighter. Reactants and products are each at their lowest found, and apart, from runs that aren't among those timed here. Atoms count as bonded within 1.22 times the sum of their covalent radii plus 0.1 Å, and hollows of different stacking aren't told apart.", "search": "The learned potential PET-MAD began 18 scans and 40 guesses with the bonds half made, and refined the lowest, which it also tried at 24 other places. Another learned potential climbed from 32 copies of the lowest tops. DFT tried 1 of the lowest paths, and a lower one may exist. Moves between sites and conformers are taken to be faster than the step. One calculator jumped between all these structures, which is the likely cause of any warning on its trajectory's energy.", "known_errors": ["Against 15 barriers of small molecules on Ru, Rh, Ir and NiAl, derived from measurements (three are those of functionals that match molecular beams, one of them RPBE), the mean absolute error was 0.41 eV (46% of the mean size) in rev-vdW-DF2, 0.50 (55%) in r²SCAN+rVV10, 0.35 (39%) in optB88-vdW and 0.16 (18%) in RPBE. On average rev-vdW-DF2 put the 7 from the gas 0.56 eV (77%) too low, the 5 splittings on the surface 0.29 eV (31%) too low and the 3 recombinations 0.28 eV (22%) too high. In rev-vdW-DF2, 29 differences between them of over 0.2 eV (0.87 on average) were 58% off, and 86% had the right sign. So rev-vdW-DF2 missed our pass mark (0.2 eV and 25%, with differences under 50% off and 85% right in sign). RPBE met it. Trends between faces are barely tested. No measured case had a halogen, a precursor or a large ligand, or was on Mo or a silicide.", "A random 162 steps were searched again on PET-MAD alone, about three times as hard and from another seed. In rev-vdW-DF2 its top was over 0.1 eV lower (about 14% of a typical barrier) in 24, and that much higher in 11. Only 10 of the lower ones were converged saddles that lead to the products, and those were at most 0.5 eV lower.", "As a test of the program alone, VASP made r²SCAN+rVV10 single points on the same structures for 1099 steps of smaller fragments without spin. Its barriers differed from our DFT code's by a mean 0.004 eV (0.6% of their mean size), and by at most 0.03."], "outcome": "The top is a saddle that was converged on DFT's forces, with a negative curvature along its mode. DFT relaxations from its two sides gave the structures before and after it. Those could stop at 0.05 eV/Å, so either may be a shelf and no true minimum.", "top_above_the_reactants_eV": {"rev-vdW-DF2": 0.99, "r²SCAN+rVV10": 1.03, "optB88-vdW": 1.01, "RPBE": 1.07, "range": "0.08 eV, 8% of their mean size (0.04 eV without RPBE)"}, "reaction_energy_eV": {"rev-vdW-DF2": -0.36, "r²SCAN+rVV10": -0.44, "optB88-vdW": -0.28, "RPBE": -0.25, "range": "0.19 eV, 57% of their mean size (0.16 eV without RPBE)", "signs": "agree"}, "rates": {"about": "By transition-state theory, at kT/h over the highest in free energy of the top and the two sides, with no tunnelling, diffusion or count of equivalent paths. Where two fragments meet, a constant is per site, and is to be multiplied by both coverages. The adsorbate's atoms vibrate harmonically on a rigid slab, with imaginary modes and those under 50 cm⁻¹ raised to that, which understates the entropy of what is loosely bound.", "°C": [200, 300, 400], "forward": {"rev-vdW-DF2_zero_point_change_to_the_top_eV": -0.15, "rev-vdW-DF2_prefactor_over_the_top_at_300_°C_per_s": "1.1e+13", "log10_rate_constant_per_s": {"rev-vdW-DF2": [4.0, 5.7, 6.8], "r²SCAN+rVV10": [3.6, 5.3, 6.5], "optB88-vdW": [3.8, 5.5, 6.7], "RPBE": [3.2, 5.0, 6.2], "range": [0.8, 0.7, 0.6], "range_without_RPBE": [0.4, 0.4, 0.3]}}, "backward": {"rev-vdW-DF2_zero_point_change_to_the_top_eV": -0.09, "rev-vdW-DF2_prefactor_over_the_top_at_300_°C_per_s": "3.1e+12", "log10_rate_constant_per_s": {"rev-vdW-DF2": [-0.9, 1.4, 3.1], "r²SCAN+rVV10": [-2.1, 0.4, 2.2], "optB88-vdW": [-0.2, 2.0, 3.5], "RPBE": [-0.5, 1.7, 3.3], "range": [1.9, 1.6, 1.3], "range_without_RPBE": [1.9, 1.6, 1.3]}}}, "in_rev-vdW-DF2": {"apart": {"cyclo[CH(O)CHCHCH2CHCH]*": "O to 2 Ir; C to 1 Ir (×4)", "O*": "O to 2 Ir", "OH*": "O to 2 Ir", "cyclo[CH(O)CHCHCHCHCH]*": "O to 2 Ir; C to 1 Ir (×4); C to 2 Ir"}, "along_the_path": {"before": {"eV_against_the_top_on_the_structures_mesh": -0.57, "parting_C8–H9_Å": 1.09, "forming_H9–O15_Å": 1.92, "bonded": "O to 2 Ir (×2); C to 1 Ir (×4)"}, "top": {"eV_against_the_top_on_the_structures_mesh": 0.0, "parting_C8–H9_Å": 1.31, "forming_H9–O15_Å": 1.19, "bonded": "O to 2 Ir (×2); C to 1 Ir (×4)"}, "after": {"eV_against_the_top_on_the_structures_mesh": -0.31, "parting_C8–H9_Å": 1.74, "forming_H9–O15_Å": 0.99, "bonded": "O to 2 Ir (×2); C to 1 Ir (×2)"}}, "at_the_top": {"bonds_to_the_slab_Å": {"O1–Ir(s)": [2.11, 2.11], "C4–Ir(s)": [2.18], "C6–Ir(s)": [2.4], "C11–Ir(s)": [2.4], "C13–Ir(s)": [2.18], "O15–Ir(s)": [2.02, 2.02]}, "own_bonds_Å": {"O1–C2": 1.44, "C2–C4": 1.51, "C4–C6": 1.43, "C6–C8": 1.45, "C8–H9": 1.31, "C8–C11": 1.45, "C2–C13": 1.51, "C11–C13": 1.43, "H9–O15": 1.19}, "bader_charge_e": -1.04, "bader_charges_e": {"O1": -0.92, "C2": 0.47, "C4": -0.1, "C6": -0.06, "C8": -0.12, "C11": -0.06, "C13": -0.1, "O15": -0.86}, "work_function_eV": {"clean": 5.81, "with_it": 4.7}, "d_band_centre_of_the_bonded_atoms_when_clean_eV": -2.02, "largest_move_of_a_slab_atom_Å": 0.2, "wavenumbers_cm-1": "951i 87 116 195 200 240 335 361 385 419 423 461 479 525 548 661 714 796 819 838 892 919 939 946 960 1007 1012 1049 1118 1133 1181 1236 1268 1274 1296 1354 1363 1369 1457 2851 2994 3019 3020 3077 3078", "structure_Å": "O1 0.00 0.00 1.57; C2 0.00 1.17 2.42; H3 0.00 0.79 3.46; C4 -1.26 1.96 2.18; H5 -2.18 1.41 2.40; C6 -1.24 3.35 2.54; H7 -2.18 3.82 2.83; C8 0.00 3.99 2.92; H9 0.00 5.10 2.21; H10 0.00 4.57 3.85; C11 1.24 3.35 2.54; H12 2.18 3.82 2.83; C13 1.26 1.96 2.18; H14 2.18 1.41 2.40; O15 0.00 5.97 1.41; Ir(s) -1.44 0.08 0.03; Ir(s) 1.44 0.08 0.03; Ir(s) -1.41 2.85 0.19; Ir(s) 1.41 2.85 0.19; Ir(s) -1.45 5.63 0.05; Ir(s) 1.45 5.63 0.05"}}, "run_times": ["a search for a fragment's poses with the learned potential PET-MAD (94 atoms): 601 s on 16 vCPUs (AMD EPYC).", "a search for a step's saddles with the learned potential PET-MAD (95 atoms): 2,252 s on 16 vCPUs (Intel Xeon).", "rev-vdW-DF2 search for a saddle and its ends in our DFT code, with the learned potential PET-MAD choosing the steps (95 atoms): 403 s on 16 vCPUs (AMD EPYC).", "rev-vdW-DF2 relaxation of a slab in our DFT code (80 atoms): 58 s on 16 vCPUs (Intel Xeon).", "rev-vdW-DF2 single point on a slab in our DFT code, with a search for lower electronic states, 3 runs (80 to 95 atoms): 29 to 766 s each on 16 vCPUs (AMD EPYC, Intel Xeon).", "r²SCAN+rVV10 single point on a slab in our DFT code, with a search for lower electronic states, 2 runs (80 to 95 atoms): 193 to 263 s each on 16 vCPUs (AMD EPYC).", "optB88-vdW single point on a slab in our DFT code, with a search for lower electronic states, 2 runs (80 to 95 atoms): 49 to 92 s each on 16 vCPUs (AMD EPYC).", "RPBE single point on a slab in our DFT code, with a search for lower electronic states, 2 runs (80 to 95 atoms): 56 to 107 s each on 16 vCPUs (AMD EPYC, Intel Xeon).", "searches for saddles and their ends with a learned potential, and not DFT (95 atoms): 7 s on one shared H100.", "rev-vdW-DF2 force constants of an adsorbate by finite differences in our DFT code, 3 runs (95 atoms): 681 to 2,223 s each on 16 vCPUs (AMD EPYC, Intel Xeon)."]}